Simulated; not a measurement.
{"formula": "SbSI", "space_group": "Pnma", "property": "the elastic constants, and the bulk, shear and Young's moduli", "method": {"name": "small strains, starting from the crystal as relaxed in SCAN", "program": "VASP 6.6.1", "run_in": "SCAN", "as_run": ["VASP strained the relaxed crystal, in SCAN."], "by_quantity": ["bulk modulus: SCAN, Hill's mean"], "in_general": "The cell is strained slightly along each independent direction, its atoms are relaxed, and the elastic constants are read from the stresses, in the ground state's own method and magnetic order. The moduli are Hill's means for a dense polycrystal at 0 K. They say how a perfect crystal gives at first, and nothing of when it yields or breaks. Our DFT code, VASP or ABINIT gives the forces and stresses, and our own scripts fit the constants to them. Outside our DFT code they also relax the atoms, and they correct VASP's stress for its cutoff.", "caveats": ["The moduli of chains, molecules or separate atoms can depend strongly on how dispersion forces are treated. In our tests on seven such crystals, rVV10 multiplied r²SCAN's bulk modulus by 1.0 to 2.1, most in a noble gas and least in those with hydrogen bonds."]}, "notes": ["VASP strained the relaxed crystal, in SCAN.", "The moduli of chains, molecules or separate atoms can depend strongly on how dispersion forces are treated. In our tests on seven such crystals, rVV10 multiplied r²SCAN's bulk modulus by 1.0 to 2.1, most in a noble gas and least in those with hydrogen bonds."], "values": {"bulk_modulus_in_GPa": 17, "shear_modulus_in_GPa": 12, "Young's_modulus_in_GPa": 30}, "structure": {"cell": {"a": 8.761, "b": 4.099, "c": 10.455}, "sites": [["Sb", "4c", 0.1083, 0.25, 0.1253], ["S", "4c", 0.3443, 0.25, 0.4604], ["I", "4c", 0.0168, 0.25, 0.6768]], "relaxed_in": "SCAN", "starting_structure": "a measured one from the Crystallography Open Database"}, "notes_on_the_results": {"notes": ["Elastic constants in GPa (atoms relaxed under strains of about 1%, x along a and y in the plane of a and b): C₁₁ = 23.8, C₁₂ = 6.2, C₁₃ = 9.0, C₂₂ = 65.1, C₂₃ = 13.4, C₃₃ = 25.3, C₄₄ = 15.9, C₅₅ = 8.8, C₆₆ = 12.7.", "A polycrystal, by Hill's mean: bulk modulus 17.5 GPa, shear modulus 12.2 GPa, Young's modulus 29.7 GPa, Poisson's ratio 0.22."]}, "run_times": {"this_calculation": ["The learned potential PET-OMat, finite-difference Hessian to precondition DFT's relaxation, 7 runs (12 atoms): 8 to 9 s each on 4 vCPUs (Intel Xeon), summing to 61 s.", "VASP, SCAN relaxation in a fixed cell for the elastic constants, 7 runs (12 atoms, 60 k-points): from 5.5 min (3 steps) to 31 min (12 steps) on 16 vCPUs, summing to 2.7 h.", "Together these used 44 vCPU-hours."]}}